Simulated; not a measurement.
{"formula": "TmRh2Ge2", "space_group": "I4/mmm", "property": "optical response and colour of a metal", "method": {"name": "r²SCAN", "program": "our DFT code", "known_error": "In our tests on 21 metals, its reflectance near 633 nm missed the measured one by 4 percentage points in the median, but by 19 to 28 in copper, TiN and AuAl₂, and in an earlier test by 38 in VN."}, "notes": ["The spectrum is that of independent particles, without local fields or spin–orbit coupling. The free electrons' damping isn't calculated, but taken as 0.1 eV. The transitions between bands are smeared by 0.1 eV, and their lifetimes, which would smooth peaks and dips, are left out.", "A reflectance is a flat surface's at normal incidence, and the colour is that of its mirror reflection in daylight. They and ε are means over polarisations. The film is free-standing and has that mean ε, and the sunlight is AM1.5G. The sphere is far smaller than the wavelength, and a value for a range is a mean over photon energy.", "The 4f electrons of Tm are held in the core, so every transition from or to them is missing.", "The lowest plasmon is taken as the first energy at which ε₁ rises through zero with an ε₂ under 2, or under 5 if that zero is sharp. The strongest peak of energy loss can lie far higher. Over 8 eV ε₁ often grazes zero, so the plasmon can be many eV wide, and another zero could have counted. Its energy hasn't been tested against measurement.", "The remaining notes are on the crystal's structure and ground state.", "Tm is calculated as trivalent, with its 4f electrons held in the core, so their moment and levels are left out. Its PAW file is pslibrary's, regenerated with an added f projector that was set by agreement with VASP."], "structure": {"cell": {"a": 4.087, "c": 10.222}, "sites": [["Tm", "2a", 0, 0, 0], ["Rh", "4d", 0, 0.5, 0.25], ["Ge", "4e", 0, 0, 0.3792]], "relaxed_in": "r²SCAN", "starting_structure": "a calculated one from the Materials Project"}, "values": {"unscreened_plasma_energy_of_free_electrons_eV": 4.2, "least_unscreened_plasma_energy_over_polarisations_eV": 3.53, "polarisation_of_plasmon_and_onset": "along c", "lowest_plasmon_eV": 15.46, "interband_onset_eV": null, "reflectance_percent": {"450 nm": 44, "550 nm": 51, "633 nm": 54, "650 nm": 55}, "permittivity_at_633_nm": {"ε1": -0.78, "ε2": 16}, "interband_ε2": {"0.5 eV": 47, "0.75 eV": 39, "1 eV": 30, "1.25 eV": 24, "1.5 eV": 20, "2 eV": 16, "3 eV": 9.5, "5 eV": 8.0}, "plasmonic_quality_−ε1/ε2_at_633_nm": 0.05, "colour_CIELAB": {"L*": 76, "a*": 0, "b*": 7, "C*": 7}, "sunlight_absorbed_by_an_opaque_piece_percent": 44, "daylight_through_a_10_nm_film_percent": 29, "width_of_hyperbolic_range_eV": 0.0, "absorption_of_a_small_sphere_in_water_um2_per_um3": {"400 to 700 nm": 20, "700 to 1350 nm": 5.2}, "mean_interband_ε2_from_800_to_2500_nm": 31}, "ground_state": {"method": "r²SCAN", "program": "our DFT code", "energy_above_hull_meV_per_atom": 9, "magnetic_order_without_4f_moments": "none"}, "notes_on_the_results": {"notes": ["The free electrons' plasma energy is 4.20 eV (3.5 across c and 5.3 along c). The plasmon is given for light polarised along c, where the crystal conducts best. That polarisation's ε₁ first rises through zero at 2.55 eV, but with an ε₂ of 6.3 that is too damped to count as a plasmon. The lowest zero that is sharp, or has little loss, is the plasmon at 15.46 eV.", "For light polarised along c, the ε₂ of the transitions between bands is already over 1 at 0.3 eV, the lowest energy that is looked at, so no onset is given. A clear window, in which it stays under 1 just above the plasmon, is looked for only where the plasmon lies under 5 eV.", "At 633 nm, by axis, ε is 1.9 + 19i across c and −6.1 + 10i along c. Depending on the polarisation, it reflects 52% across c and 58% along c, a contrast of 7 points by the unrounded values.", "The absorption of a small sphere of it in water has no strong, clear peak between 0.5 and 5 eV, but rises to 47 μm² per μm³ by 5 eV. The sphere's plasmon needs ε₁ near −3.5 and a small ε₂.", "From 0.63 eV to 2.36 eV, ε₁ is negative for one polarisation and positive for another, and that is the widest of several such stretches. But to count as hyperbolic it has to be larger in size than ε₂ in both, and no such range is 0.05 eV wide. Within that stretch it comes nearest at 0.92 eV, where ε is 15 + 28i across c and −52 + 41i along c."]}, "run_times": {"this_property": ["Our DFT code, r²SCAN single point with independent-particle optics (5 atoms, 864 k-points, 41 empty bands): 4.9 min on 4 vCPUs (AMD EPYC)."]}}